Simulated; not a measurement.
{"formula": "Y3SnC", "space_group": "Pm-3m", "property": "surface energy and work function", "of": {"face": "(1 1 1)", "termination": "half a plane of C, with Y3Sn at 1.41 Å beneath it as cut"}, "method": {"name": "r²SCAN on a slab", "program": "dft", "known_error": "In our r²SCAN tests, work functions were 0.2 eV too low on average and up to 0.7 (37 faces of 16 crystals), and five elements' mean surface energies within 21% of measurement; compounds' are untested."}, "notes": ["The surface stress is rough: in our test on one face of a metal, it went from 0.8 to 1.9 N/m with the mesh and the thickness.", "The cut leaves half of one plane on each side, and a face that ends in a whole plane can have very different values.", "The cut breaks 14.5 Y–Sn (3.46 Å), 14.5 Y–Y (3.46 Å) and 7.3 Y–C (2.44 Å) bonds per nm², for the two new faces together.", "The slab is bare and stoichiometric. A learned potential (PET-OMat) chose its cut and starting positions, from which r²SCAN relaxed it. A reconstruction may have been missed, and no other thickness was tried.", "The values leave out spin–orbit coupling."], "structure": {"cell": {"a": 4.887}, "sites": [["Y", "3c", 0, 0.5, 0.5], ["Sn", "1a", 0, 0, 0], ["C", "1b", 0.5, 0.5, 0.5]], "relaxed_in": "r²SCAN", "starting_structure": "a calculated one from the Materials Project", "slab": {"atoms": 60, "thickness_A": 16.9, "surface_cell": {"a": 6.91, "b": 11.97, "gamma": 90.0}}}, "values": {"surface_energy_J_per_m2": 1.56, "work_function_eV": 3.88, "tensile_surface_stress_averaged_over_directions_N_per_m": 0.7, "outer_atoms_move_out_from_slab_middle_A": {"C": -0.38}}, "ground_state": {"method": "r²SCAN", "program": "dft", "energy_above_hull_meV_per_atom": 0, "magnetic_order": "none"}, "notes_on_the_results": {"notes": ["Another cut of this face gives 1.61 J/m², as the mean of its two sides."]}, "run_times": {"this_property": ["The learned potential PET-OMat, first guess at the structure, which DFT may not use (5 atoms): 6 s on 4 vCPUs (AMD EPYC).", "The learned potential PET-OMat, screening and relaxations of candidate slabs, 3 runs (at most 112 atoms): from 33 s (1 face) to 2.1 min (7 faces) on 16 vCPUs (AMD EPYC), summing to 3.4 min.", "r²SCAN relaxation in a fixed cell, 4 runs (cell with vacuum): from 14 s (15 atoms, 64 k-points, 4 steps) to 2.1 min (60 atoms, 24 k-points, 6 steps) on 16 vCPUs (AMD EPYC), summing to 4.5 min.", "r²SCAN single point, 4 runs: from 24 s (15 atoms, 144 k-points, cell with vacuum) to 32 s (5 atoms, 1,472 k-points) on 4 vCPUs (AMD EPYC), summing to 1.8 min.", "r²SCAN single point, 4 runs: from 33 s (10 atoms, 920 k-points) to 92 s (60 atoms, 40 k-points, cell with vacuum) on 16 vCPUs (AMD EPYC), summing to 4.0 min.", "Together these used 3.3 vCPU-hours.", "These runs were for 4 cuts of its faces together."]}}